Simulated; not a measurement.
{"series": "Binding of Cl⁻, to give Ge(II) with n × chloride, at a net charge of +2 − n", "what_changes": "the number of ligands, n", "about": "These values are gathered from the members' own records, and the series may have further members that aren't given here. A pair of members is compared in the methods that have both. The methods disagree on it if two put it in opposite orders, each by more than any stated margin, and it's otherwise too close to tell if one is within that margin. Signs are counted likewise. A percentage is null where the mean size is within the margin. Agreement between methods doesn't show that they're right.", "quantities": [{"quantity": "log₁₀ K of binding, with 12 outer waters", "methods_and_checks": ["Single points in def2-TZVPD and SMD water, with any CCSD(T) in a local approximation (DLPNO) and near its basis limit, on B3LYP-D4's structures and vibrations of the lowest forms that a learned potential proposed, at 25 °C. Any CCSD(T) has ωB97M-V's outer waters. All methods share their arrangements, which scatter by about 6 kJ/mol a solute, so small differences between members may be chance. Against 553 binding constants that were measured, or follow from measured constants, ωB97M-V's values with 12 outer waters were 2.5 powers of ten off on average (50% of their mean size), with a mean error of +1.8. The other methods' average misses were: PBE0-D3(BJ) 3.3, r²SCAN-D4 2.9, CCSD(T) 2.5 (on 131). Between like-charged cases that differ only in the ion or the ligand, the 2741 changes were off by 67% of their measured mean size, and 92% of the 1754 of a power of ten or more had the right sign. Within one oxidation state, the 2708 changes were off by 67% of their measured mean size, and 92% of the 1736 of a power of ten or more had the right sign. The check of ωB97M-V, whose marks were 2 powers of ten, 50% and 85%, was missed."], "members": [{"member": "n = 1", "note": "[Ge(H₂O)₄]²⁺ + Cl⁻ ⇌ [GeCl(H₂O)₂]⁺ + 2 H₂O.", "ωB97M-V": 3.5, "PBE0-D3(BJ)": 4.7, "r²SCAN-D4": 3.7}, {"member": "n = 2", "note": "[GeCl(H₂O)₂]⁺ + Cl⁻ ⇌ [GeCl₂(H₂O)] + H₂O.", "ωB97M-V": -1.4, "PBE0-D3(BJ)": -0.7, "r²SCAN-D4": -1.4, "CCSD(T)": 0.4}], "agreement": {"margin": 0.5, "all methods": {"on_each_member's_sign": {"agree": 1, "disagree": 0, "too_close_to_tell": 1}, "on_each_pair's_order": {"agree": 1, "disagree": 0}}, "PBE0-D3(BJ) against ωB97M-V": {"on_each_member's_sign": {"agree": 2, "disagree": 0}, "on_each_pair's_order": {"agree": 1, "disagree": 0}, "mean_difference": 0.95, "mean_absolute_difference_as_percent_of_the_mean_size": 38.8, "mean_absolute_difference_in_changes_between_members_as_percent_of_their_mean_size": 10.2}, "r²SCAN-D4 against ωB97M-V": {"on_each_member's_sign": {"agree": 2, "disagree": 0}, "on_each_pair's_order": {"agree": 1, "disagree": 0}, "mean_difference": 0.1, "mean_absolute_difference_as_percent_of_the_mean_size": 4.1, "mean_absolute_difference_in_changes_between_members_as_percent_of_their_mean_size": 4.1}}}, {"quantity": "log₁₀ K of binding, with no outer waters", "methods_and_checks": ["Single points in def2-TZVPD and SMD water, with any CCSD(T) in a local approximation (DLPNO) and near its basis limit, on B3LYP-D4's structures and vibrations of the lowest forms that a learned potential proposed, at 25 °C. Each species' form was chosen by ωB97M-V, allowing for outer waters, and so needn't be its lowest without them, or in another method. Against 553 binding constants that were measured, or follow from measured constants, ωB97M-V's values with no outer waters were 9.3 powers of ten off on average (185% of their mean size), with a mean error of +9.3. The other methods' average misses were: PBE0-D3(BJ) 10.0, r²SCAN-D4 10.1, LC-ωPBE-D3(BJ) 10.4, CCSD(T) 9.1 (on 188). Between like-charged cases that differ only in the ion or the ligand, the 2741 changes were off by 121% of their measured mean size, and 93% of the 1754 of a power of ten or more had the right sign. Within one oxidation state, the 2708 changes were off by 120% of their measured mean size, and 93% of the 1736 of a power of ten or more had the right sign. The check of ωB97M-V, whose marks were 2 powers of ten, 50% and 85%, was missed."], "members": [{"member": "n = 1", "note": "[Ge(H₂O)₄]²⁺ + Cl⁻ ⇌ [GeCl(H₂O)₂]⁺ + 2 H₂O.", "ωB97M-V": 14.5, "PBE0-D3(BJ)": 16.1, "r²SCAN-D4": 15.5, "LC-ωPBE-D3(BJ)": 16.2, "CCSD(T)": 17.5}, {"member": "n = 2", "note": "[GeCl(H₂O)₂]⁺ + Cl⁻ ⇌ [GeCl₂(H₂O)] + H₂O.", "ωB97M-V": 11.7, "PBE0-D3(BJ)": 13.4, "r²SCAN-D4": 13.4, "LC-ωPBE-D3(BJ)": 12.5, "CCSD(T)": 13.6}], "agreement": {"margin": 0.5, "all methods": {"on_each_member's_sign": {"agree": 2, "disagree": 0}, "on_each_pair's_order": {"agree": 1, "disagree": 0}}, "PBE0-D3(BJ) against ωB97M-V": {"on_each_member's_sign": {"agree": 2, "disagree": 0}, "on_each_pair's_order": {"agree": 1, "disagree": 0}, "mean_difference": 1.65, "mean_absolute_difference_as_percent_of_the_mean_size": 12.6, "mean_absolute_difference_in_changes_between_members_as_percent_of_their_mean_size": 3.6}, "r²SCAN-D4 against ωB97M-V": {"on_each_member's_sign": {"agree": 2, "disagree": 0}, "on_each_pair's_order": {"agree": 1, "disagree": 0}, "mean_difference": 1.35, "mean_absolute_difference_as_percent_of_the_mean_size": 10.3, "mean_absolute_difference_in_changes_between_members_as_percent_of_their_mean_size": 25.0}, "LC-ωPBE-D3(BJ) against ωB97M-V": {"on_each_member's_sign": {"agree": 2, "disagree": 0}, "on_each_pair's_order": {"agree": 1, "disagree": 0}, "mean_difference": 1.25, "mean_absolute_difference_as_percent_of_the_mean_size": 9.5, "mean_absolute_difference_in_changes_between_members_as_percent_of_their_mean_size": 32.1}, "CCSD(T) against ωB97M-V": {"on_each_member's_sign": {"agree": 2, "disagree": 0}, "on_each_pair's_order": {"agree": 1, "disagree": 0}, "mean_difference": 2.45, "mean_absolute_difference_as_percent_of_the_mean_size": 18.7, "mean_absolute_difference_in_changes_between_members_as_percent_of_their_mean_size": 39.3}}}, {"quantity": "the product's shortest bond from the centre to that ligand, in Å", "methods_and_checks": ["B3LYP-D4 in C-PCM water, with no outer waters. Each species' form was chosen by ωB97M-V, allowing for outer waters, and so needn't be its lowest without them, or in another method."], "members": [{"member": "n = 1", "note": "In [GeCl(H₂O)₂]⁺.", "B3LYP-D4": 2.263}, {"member": "n = 2", "note": "In [GeCl₂(H₂O)].", "B3LYP-D4": 2.307}]}]}